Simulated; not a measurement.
{"formula": "ThRu2", "space_group": "Fd-3m", "property": "Bader charges", "method": {"name": "r²SCAN, with Bader's analysis of the density", "program": "our DFT code", "known_error": "In our tests on over 100 crystals, our DFT code's and VASP's mean charges of an element differed by 0.01 e in the median, and by about 0.3 e at most, in perchlorates, where our DFT code's match a calculation with all the electrons."}, "notes": ["A Bader charge is not an oxidation state: in a salt it's usually smaller, and in an alloy it also counts how the atoms share the space.", "Our own script averages the atoms' charges, and gives any maximum of the density on a bond between two like atoms of a non-metal or metalloid to those atoms.", "Electrons between the atoms, as in an electride, count as an atom's unless the density has a maximum there.", "The values leave out spin–orbit coupling.", "The remaining notes are on the crystal's structure and ground state.", "The magnetic orders were compared without spin–orbit coupling, which is strong on Ru, and can change which is lowest."], "caution": "The crystal's structure or ground state is in some doubt; see the notes after the results.", "values": {"mean_charges_e": {"Th": 1.46, "Ru": -0.73}, "mean_basin_volumes_Å3": {"Th": 20.2, "Ru": 17.7}}, "structure": {"origin_choice": 2, "cell": {"a": 7.638}, "sites": [["Th", "8a", 0.125, 0.125, 0.125], ["Ru", "16d", 0.5, 0.5, 0.5]], "relaxed_in": "r²SCAN", "starting_structure": "a measured one from the Crystallography Open Database"}, "ground_state": {"method": "r²SCAN", "program": "our DFT code", "energy_above_hull_meV_per_atom": 59, "magnetic_order": "ferrimagnetic", "kind_of_order_is_decided_in_this_method": false}, "notes_on_the_results": {"notes": ["The remaining notes are on the crystal's structure and ground state.", "The magnetic order is undecided, since the lowest states are too close to rank with confidence. DFT often gives a metal weak moments that the real one lacks, so this one's may not be real.", "In its magnetic order, a distortion strains the crystal by up to 0.8%, which is averaged out in the structure that is given."]}, "run_times": {"this_property": ["Our DFT code, r²SCAN single point with Bader charges (12 atoms, 512 k-points, spin-polarised): 62 s on 16 vCPUs (AMD EPYC)."]}}